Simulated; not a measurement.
{"formula": "LuTaO4", "space_group": "C2/c", "property": "point defect", "of": {"defect": "interstitial Lu"}, "method": {"name": "r²SCAN supercell at one k-point, searched from several starting structures in PBEsol, corrected for its size, and set against HSE06's band edges", "program": "VASP 6.6.1, with our DFT code for the band edges and the permittivity, and pydefect 0.10.1 for the correction", "known_error": "This sort of defect wasn't checked systematically, but donors' levels deeper than 0.1 eV were 0.4 eV from measured ones on average, and anion vacancies' 0.6 eV; formation energies were 0.5 eV off for Schottky and Frenkel pairs, nearly all in halides, and a like calculation of neutral oxygen vacancies was 0.8 eV off."}, "notes": ["Charges from +3 to −3 were calculated, in a supercell of 60 atoms whose images lie 9.7 Å apart. There, at one mean-value k-point, away from Γ, VASP relaxed 18 defect structures with PBEsol, and then, with r²SCAN, the best at each charge that the defect held. A relaxation stops, often at its first step in the second functional, once it is predicted to gain under 4 meV more in the first or 8 meV in the second, and that gain is counted. One that runs out of steps may have up to 50 meV left. The size correction (after Kumagai and Oba) uses a static permittivity of 14 to 29 by axis.", "The remaining notes are on the crystal's structure and ground state.", "In a wide-gap oxide of Ti, V, Nb, Ta, Mo or W, the gap in r²SCAN is typically 0 to 15% below the measured edge of absorption, by our tests."], "caution": "Some of these results are doubtful; see the notes after them.", "structure": {"cell": {"a": 6.918, "b": 10.831, "c": 5.025, "beta": 131.04}, "sites": [["Lu", "4e", 0, 0.1314, 0.25], ["Ta", "4e", 0, 0.6033, 0.25], ["O", "8f", 0.1612, 0.2887, 0.6608], ["O", "8f", 0.246, 0.4684, 0.2173]], "relaxed_in": "r²SCAN", "starting_structure": "a calculated one from the Materials Project"}, "values": {"host_band_gap_eV": 5.72, "stable_charges": null, "transition_levels": [{"charges": "+3/+2", "above_valence_band_eV": 3.8, "below_conduction_band_eV": 1.92}, {"charges": "+2/+1", "above_valence_band_eV": 4.14, "below_conduction_band_eV": 1.58}, {"charges": "+1/0", "above_valence_band_eV": 4.72, "below_conduction_band_eV": 1.0}, {"charges": "0/-1", "above_valence_band_eV": null, "below_conduction_band_eV": null}, {"charges": "-1/-2", "above_valence_band_eV": null, "below_conduction_band_eV": null}, {"charges": "-2/-3", "above_valence_band_eV": 5.35, "below_conduction_band_eV": 0.37}], "formation_energy_with_fermi_level_at_valence_band_top_eV": {"+3": -6.06, "+2": -2.27, "+1": 1.87, "0": 6.59, "-1": null, "-2": 16.78, "-3": 22.12}, "formation_energy_with_fermi_level_in_mid_gap_eV": 2.52, "growth_for_these_energies": {"favours_the_defect": "most", "chemical_potentials_from_elements_at_0_K_eV": {"Lu": -2.76}, "in_equilibrium_with": ["elemental Ta", "solid Lu₂O₃ from the Materials Project"]}, "opposite_growth": {"chemical_potentials_from_elements_at_0_K_eV": {"Lu": -8.66}, "in_equilibrium_with": ["O₂ gas at 1000 K and 1 bar", "solid Ta₂O₅ (structure by analogy)"], "adds_to_formation_energy_eV": 5.9}, "unpaired_electrons": {"+3": 0, "+2": 1, "+1": 0, "0": 1, "-1": 0, "-2": 1, "-3": 0}, "capture_of_a_carrier": {"charge_before": 2, "captures": "hole", "zero_phonon_line_eV": 3.8, "relaxation_energy_eV": 0.62, "mean_phonon_energy_meV": 60, "huang_rhys_factor": null, "classical_barrier_to_nonradiative_capture_eV": 4.06, "emission_peak_if_radiative_eV": 3.18, "emission_width_at_300_K_eV": 0.5}}, "ground_state": {"method": "r²SCAN", "program": "our DFT code", "energy_above_hull_meV_per_atom": 0, "magnetic_order": "none"}, "notes_on_the_results": {"notes": ["Aligned by the mean electrostatic potential, HSE06's valence-band top lies 0.74 eV below r²SCAN's, and its conduction-band bottom 0.37 eV above r²SCAN's, whose gap is 4.60 eV with the supercell's settings. These values leave out spin–orbit coupling, which narrows the ground state's gap by 0.05 eV. Unless it is said below, a deep level stays put while those edges move, so its depth changes by that edge's shift.", "At a charge of +3, it has 6 O at 2.12 to 2.22 Å. At a charge of +2, with one unpaired electron and 69% of the atoms' spin on one Lu and two Ta, it has 6 O at 2.15 to 2.29 Å. At a charge of +1, it has 8 O at 2.18 to 2.58 Å. At a charge of 0, with one unpaired electron and 76% of the atoms' spin on three Ta, it has 8 O at 2.21 to 2.62 Å. At a charge of −2, with one unpaired electron and 66% of the atoms' spin on one Ta, it has 6 O at 2.17 to 2.23 Å.", "From its element at 0 K, whatever else that would form, it costs 2.76 eV less.", "At a charge of +2 the defect can capture a hole from the valence-band top, which frees 3.80 eV. The atoms then move, by 3.8 amu^½ Å in mass-weighted distance, and give 0.62 eV to phonons, so the emission peaks at 3.18 eV. Of that relaxation, 0.31 eV is the correction for the cell's size, mostly for the ions' polarisation beyond it. The motion and its forces are only those within the cell. By the forces that set off that motion, the phonons' mean energy is 60 meV, and so the Huang–Rhys factor is 10. That makes the band 0.45 eV wide at half its height in the cold, and 0.50 eV at 300 K. The two states' parabolas cross 4.1 eV up, which is the classical barrier to capture without light. Any error in HSE06's gap passes into these energies. Stiff modes rule the phonons' mean energy, and far softer ones the atoms' motion, so that Huang–Rhys factor can't be trusted. The hole is taken from its band's edge, though by this method it first traps itself in this crystal, by 0.37 eV, which would lower the zero-phonon line by as much. In our tests in GaN, this method's emission peaks were 0.15 to 0.9 eV too low.", "The closed shell at a charge of −1 came out unstable beside a stable open one, from whose structure it wasn't started. So a lower form or spin of it may have been missed, and its energy and levels aren't settled.", "These numbers aren't settled, and are only for information. The charges that came out stable are +3, +2, +1, 0, −2 and −3. With the Fermi level at the valence-band top, the formation energy came out at 11.79 eV at a charge of −1. Counted from the valence-band top, the runs put the level (0/−2) at 5.09 eV.", "O₂ is taken as no richer than at 1000 K and 1 bar, and all else is at 0 K. With the Fermi level less than 2.02 eV above the valence-band top its energy is below zero, so it would form until it had pushed the Fermi level back.", "The size correction reaches 1.6 eV, so the energy at a charge of +3 is less sure. By this method, the last electron at a charge of −3 is bound hardly more deeply, if at all, than one that traps itself in the perfect crystal, which gains 0.64 eV with its self-interaction avoided. So it may belong or pass to the host, and that charge may not be stable. Its structure at a charge of −1 and −3 isn't described here, and may differ by bonds that are broken or made. Each charge's spin was chosen in PBEsol, at a k-point that splits degenerate levels, so a higher one may be the true one. Only its likeliest places were calculated, so a lower one may have been missed. Only the nearest neighbours are listed, so longer bonds may be left out. In such a compound of Ta, HSE06's gap may be too wide as well as too narrow, and the levels' depths err with it. The edges' error also passes into the formation energies of charged states, and of those with a shallow or localised carrier.", "Another form of this crystal is 3 meV per atom lower, so this one may be unstable to a distortion that this supercell can't hold."]}, "run_times": {"this_property": ["Our DFT code, r²SCAN single point (12 atoms, 75 k-points): 8 s on 4 vCPUs (AMD EPYC).", "Our DFT code, HSE06 single point with band energies (12 atoms, 45 k-points, bands at 4 k-points): 45 s on 16 vCPUs (AMD EPYC).", "Our DFT code, r²SCAN single point with band energies (12 atoms, 147 k-points, bands at 4 k-points): 12 s on 4 vCPUs (AMD EPYC).", "Our DFT code, r²SCAN DFPT Γ-point phonons, permittivity and Born charges with their ground state (12 atoms, 75 k-points, further k-points of its own for the field's response): 20 s on 16 vCPUs (AMD EPYC).", "pydefect, finite-size charge corrections, 25 runs: 2 to 4 s each on 4 vCPUs (AMD EPYC), summing to 68 s.", "Its runs, timed or not, include those on the perfect crystal, and any on an element, but not those behind its hull of competing phases."]}}